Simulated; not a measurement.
{"formula": "PbBiO2I", "space_group": "Cmcm", "property": "spin–orbit splittings at the band edges", "method": {"name": "r²SCAN with spin–orbit coupling", "program": "dft", "known_error": "In our tests on 11 semiconductors with no atom heavier than tellurium, r²SCAN's split-off energies were typically 5% under the measured ones (in Carrier and Wei, arXiv:cond-mat/0403409), while its gaps are usually too narrow, and its spin splittings have had only one test against measurement (Sakano et al., arXiv:1205.3005)."}, "notes": ["The bands, and so the gap, were made self-consistent with spin–orbit coupling, with no atom moved.", "The crystal has an inversion, which with time reversal keeps every level twofold, so no band's spins are split.", "Coordinates of k are in the reciprocal axes of the conventional cell.", "The remaining notes are on the crystal's structure and ground state.", "With spin–orbit coupling a gap in r²SCAN is usually too narrow, so it needn't be nearer the real one than the gap without."], "structure": {"cell": {"a": 5.813, "b": 13.719, "c": 5.733}, "sites": [["Pb", "4c", 0, 0.0933, 0.25], ["Bi", "4c", 0, 0.4221, 0.25], ["O", "8e", 0.2665, 0, 0], ["I", "4c", 0, 0.7547, 0.25]], "relaxed_in": "r²SCAN", "starting_structure": "a calculated one from the Alexandria database"}, "values": {"r²SCAN_gap_without_the_coupling_eV": 2.41, "r²SCAN_gap_with_the_coupling_eV": 2.07, "valence_top_at": "near k = (0.56, 0, 0.44)", "conduction_bottom_at": "Γ", "valence_spin_splitting_meV": 0, "valence_spin_splitting_coefficient_α_eV_Å": 0, "conduction_spin_splitting_meV": 0, "conduction_spin_splitting_coefficient_α_eV_Å": 0}, "measured": ["Measured on PbBiO2I (alloy, I4/mmm): band gap 2.34 eV (optical absorption)."], "ground_state": {"method": "r²SCAN", "program": "dft", "energy_above_hull_meV_per_atom": 0, "magnetic_order": "none"}, "notes_on_the_results": {"notes": ["Without the coupling, neither edge is a threefold level that lies clear of the other bands, so no split-off energy is given.", "The remaining notes are on the crystal's structure and ground state.", "Without spin–orbit coupling, a wide gap in r²SCAN of an oxide of Bi is typically within about 10% of the measured edge of absorption."]}, "run_times": {"this_property": ["r²SCAN+SOC single point with band energies (10 atoms, 36 k-points, with a search for the band edges over many further k-points): 7 s on 16 vCPUs (AMD EPYC)."]}}